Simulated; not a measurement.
{"series": "Interstitials at the 90° Shockley partial (P core; double period) in InP", "what_changes": "the defect", "about": "These values are gathered from the members' own records, and the series may have further members that aren't given here. A pair of members is compared in the methods that have both. The methods disagree on it if two put it in opposite orders, each by more than any stated margin, and it's otherwise too close to tell if one is within that margin. Signs are counted likewise. A percentage is null where the mean size is within the margin. Agreement between methods doesn't show that they're right.", "quantities": [{"quantity": "the binding energy at the best place found, with the Fermi level at mid-gap unless a note says otherwise, in eV (positive for attraction)", "methods_and_checks": ["Plane-wave PAW DFT, on periodic arrays of dislocations 1 to 4 nm apart. r²SCAN relaxed the structures, and the other methods are single points. This kind of calculation missed its small check against measurements. In Si, r²SCAN binds neutral O 44% and neutral B 90% more strongly than measured, and neutral Au 53% more weakly, though measurements average over sites. A weaker check of sites, mostly against images of nitride alloys, passed with 9 of 10: in eight cases in GaN, AlN and diamond (four from one experiment) r²SCAN puts the solute on the observed side of the core, as its size alone would, and in GaN it picks the dislocation that gathers more Al, but not the one that gathers more Mg. Binding energies in other hosts, and the charge levels, are unchecked."], "members": [{"member": "H", "note": "Its charge is −1 at the core and +1 in the perfect crystal. Its record lists doubts."}, {"member": "Li", "note": "Its charge is +1 at the core and +1 in the perfect crystal. Its record lists doubts.", "r²SCAN": -0.1, "HSE06": -0.11, "dielectric-dependent r²SCAN hybrid": -0.1}, {"member": "Be", "note": "Its charge is 0 at the core and +2 in the perfect crystal.", "r²SCAN": 1.28, "HSE06": 1.14, "dielectric-dependent r²SCAN hybrid": 1.35}, {"member": "O", "r²SCAN": 1.28, "HSE06": 1.3, "dielectric-dependent r²SCAN hybrid": 1.31}, {"member": "F", "note": "Its charge is −1 at the core and −1 in the perfect crystal. Its record lists doubts.", "HSE06": 0.85, "dielectric-dependent r²SCAN hybrid": 0.83}, {"member": "Ni", "note": "Its charge is −1 at the core and +1 in the perfect crystal. Its record lists doubts."}, {"member": "Cu", "note": "Its charge is −1 at the core and +1 in the perfect crystal. Its record lists doubts.", "r²SCAN": 0.5, "HSE06": 0.25, "dielectric-dependent r²SCAN hybrid": 0.48}]}]}